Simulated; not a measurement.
{"formula": "FrCmSe2", "space_group": "R-3m", "property": "electric field gradients and quadrupole couplings", "method": {"name": "r²SCAN+rVV10", "program": "dft", "known_error": "In our tests on 74 crystals, none a known magnet or with a U, 83 quadrupole couplings lay typically 10% from the measured ones, but small ones can be far off, and in four salts with nearly degenerate d orbitals Fe's Mössbauer splittings were mostly 1.6 to 3 times too large."}, "notes": ["The gradients are for atoms at rest. Vzz is the tensor's principal value of largest size.", "Spin–orbit coupling is left out, which can move the gradients at and beside Cm. In our tests it moved some heavy elements' by next to nothing, and Bi's in Bi₂Se₃ by over half.", "We haven't compared a gradient at Fr with measurement, so the known error doesn't cover it.", "The gradients are those of the magnetic state, whose order, uneven filling of the orbitals or slight distortion can give a site a gradient or an asymmetry that the structure's symmetry forbids. Where it makes a site's atoms differ, the largest is given.", "The remaining notes are on the crystal's structure and ground state.", "Nearly all the compounds of Cm and Fr from which the hull is built are copies of like elements' compounds, so a missing competing phase is likelier than usual.", "The gap in r²SCAN+rVV10 is typically 20 to 30% too narrow, by our tests.", "With spin–orbit coupling a gap in r²SCAN+rVV10 is usually too narrow, so it needn't be nearer the real one than the gap without.", "r²SCAN+rVV10 can choose the wrong magnetic order, or give one to a crystal that really has none."], "structure": {"cell": {"a": 4.308, "c": 25.478}, "sites": [["Fr", "3a", 0, 0, 0], ["Cm", "3b", 0, 0, 0.5], ["Se", "6c", 0, 0, 0.2285]], "relaxed_in": "r²SCAN+rVV10", "starting_structure": "a guess, made by putting other elements into another crystal's structure, with its cell estimated from like compounds, by learned potentials and a fit to DFT's volumes"}, "values": {"sites": {"Fr": {"Vzz_1e21_V_per_m2": -36.2, "asymmetry": 0.0, "Vzz_axis": "along c"}, "Cm": {"Vzz_1e21_V_per_m2": null}, "Se": {"Vzz_1e21_V_per_m2": -0.19, "asymmetry": 0.28}}}, "ground_state": {"method": "r²SCAN+rVV10", "program": "dft", "energy_above_hull_meV_per_atom": 0, "magnetic_order": "antiferromagnetic"}, "notes_on_the_results": {"notes": ["In 10²¹ V/m², Vzz comes out as +9.36 (asymmetry 0.03) at Cm. That isn't given as a value, since the f shell may be partly filled, and this calculation can't be relied on for which of its orbitals are filled."]}, "run_times": {"this_property": ["r²SCAN+rVV10 single point with electric field gradients (8 atoms, 196 k-points, spin-polarised): 19 s on 16 vCPUs (Intel Xeon)."]}}